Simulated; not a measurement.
{"film": "W", "face": "W(110)", "precursor": "W(CH3)6", "co_reactants": ["N2H4"], "about": "A calculated cycle of thermal atomic layer deposition (ALD), in growth on one face of the film itself, so it says nothing of nucleation on another material. Its values are calculated, and use a measurement only where they say so. The precursor and the process may never have been tried, and volatility wasn't calculated. * marks an adsorbed species, (g) a gas and (s) a solid. Formulas show which atoms are joined, and no multiple bonds.", "caveat": "In rev-vdW-DF2's tests of this slab with Cl, CO and an adatom, a finer k-mesh than the energies' moved an energy of adsorption by up to 0.04 eV (2.1%), a wider cell (where the site was the same) by 0.010 eV (0.5%), and more held layers by 0.02 eV (0.8%), where the percentages are of those energies' mean size.", "series": ["Thermal ALD on W(110) with N2H4, in which the metal's precursor changes", "Thermal ALD on W(110) from W(CH3)6, in which the co-reactant changes", "Thermal ALD from W(CH3)6 and N2H4, in which the film or its face changes"], "conditions": "W(CH3)6 at 10 Pa for 2 s, then N2H4 at 100 Pa for 10 s, each followed by 5 s in vacuum.", "method": {"slab": "The slab was cut from the crystal at rev-vdW-DF2's lattice (a = 3.172 Å), and is 6.7 Å thick, with its lowest 50% of atoms held.", "dft": "Plane-wave PAW DFT in our DFT code. Each adsorbed fragment and each step was calculated alone on a slab about 11 to 14 Å wide. Learned potentials proposed poses and paths, and rev-vdW-DF2 gave the structures and the adsorbates' harmonic vibrations. r²SCAN+rVV10, optB88-vdW and RPBE are single points on those. optB88-vdW is close kin to rev-vdW-DF2, so their agreement shows little. RPBE has no dispersion, and can leave a molecule unbound on those structures, which acts as a false barrier to its landing, so its kinetics means little for bulky precursors.", "network": "The steps were listed by rule: the loss of each ligand, the scissions of small fragments, chosen transfers of H and of ligands, and the ways to volatile products. A step outside that list may be faster. A metal complex or silane that any of our cycles doses is taken only in the pose in which it lands, even where a step makes it on the face. Some have a form that is lower by 0.2 to about 2 eV, so such a step can be far too slow. No step here joins C* to C2*, which can matter. ", "rates": "Harmonic transition-state theory, on the adsorbates' own modes less a saddle's lowest, with those under 50 cm⁻¹ raised to that, and ideal gases with their full entropy. There's no tunnelling, and equivalent paths count once. Diffusion and a molecule's landing in its adsorbed state are assumed to have no barrier. An atom joins or leaves a solid, with no barrier, as a bare adatom. On a flat face a lone one usually lies well above the solid, so the last ligand may leave more easily at a real step or island. A metal atom can also do so with one of the face's O, as at a kink, and in a further run with one halogen. Either can give etching, which may or may not be real. Where DFT's layers of a compound film's own elements, or of Al or Zn, gather into islands, atoms also pass straight between those and the solids, which can speed etching as well as growth, though a step's values are a lone adatom's. Other atoms first have to leave theirs.", "simulation": "Our own mean-field rate equations, with 15 sites a nm² and nothing fitted to measurements, ran from the clean face for up to 100 cycles. Residues can go on building up for thousands, so even a growth that isn't marked as still changing may later fall, or stop. By-products never return, one with a metal, Si or B but no C or H leaves no faster than its vapour pressure in that functional allows (where it isn't also a reactant, and the calculated solids and 100 Pa of O2 can make it up; RPBE's is often many powers of ten above the others', and can give false etching), and the face keeps its structure. In a cycle, residues stay on top and block the face, and a solid that their chemical potentials favour is only noted. The precursor was also run by itself, on the steps that all its cycles on this face share, and once more with its metal's carbides, nitrides, oxides and phosphides free to grow and one atomic layer of the film within reach. Any carbon of its own can also become graphite, with no barrier, in a third such run, and in no other. In those three its own O, and its N except on a nitride, are crowded as its other fragments are. No other solid has a surface of its own, so the model can miss the growth of an oxide that ends a real window. The cycles ended sooner only where they repeated exactly, or were very slow to integrate. Any others are marked as still changing if their deposit varied by over 5% plus 0.005 atoms a nm² in the last 30, unless they swing. A swing's mean can depend on the time steps. Bare foreign adatoms that are under 1e-20 a site name no solid, unless the face also holds islands of them, or bare carbon chains.", "crowding": "A fragment's binding weakens as in DFT's layers of it, or of one with the same two or more atoms other than H, and steeply beyond the densest, which a small cell can make too sharp for a large ligand. Any other, and NH3, is raised by the layer's spreading pressure times its van der Waals footprint, and if it's volatile by at most its binding. Any attraction in DFT's layers is left out, unless single atoms gather into islands. A gas with a calculated vapour pressure counts as volatile above 1e-4 Pa, a sharp switch that can itself start or stop the growth. Only this cycle's own layers lend their curves, so another cycle on this face may crowd the same fragment differently. A molecule that may lie on top of the layer takes almost no room, so one that evaporates slowly can pile up past a layer. A metal complex's saddle is raised as its reactants are, and any other by the mean of its two sides. There are no hydrogen bonds between unlike species, so NH3 and H2O are hindered too much. In 5678 of our rev-vdW-DF2 calculations of a fragment or a saddle in a layer of another, made after this rule was chosen, the mean rise was 0.52 eV, and 0.80 eV by this rule, whose mean error was 0.50 eV (77% of the rises' mean size). 40% of those layers were of O, CO, Cl or F, and 75% on pure metals. A full layer can jam, since a step's products need their whole size in it, which can give a false lack of growth. Growth can be very sensitive to those sizes: making one residue 7% smaller cut one cycle's a hundredfold, and giving fragments that differ only in H their own sizes, in place of one, moved some onsets by over 200 K, in several functionals alike. The model also assumes that H crowds only H, that bare metal atoms crowd only each other, that a co-reactant's own O, N, halogen, Si, B, Al or Zn species crowd only each other (but for O beside a halide or oxide precursor), and that all the rest crowd each other. In DFT's layers those groups do crowd each other. The assumption stands in for a real layer's defects and for reactions on top of it, so the groups' amounts can add up to more than a real face holds. One further run has a single group."}, "checks_against_measurements": ["This model missed our pass mark against published processes (70% of each outcome right, and temperatures within 50 K, better than guessing their median and 75% in order). So did an earlier version, whose cases guided its changes. It ran at its own doses, on flat faces, and is fitted to no case, but wasn't built blind to any. Growth counted, self-limited or not, at any temperature that the paper tried, unless one foreign solid stayed favoured. The figures are rev-vdW-DF2's. Its new cases are too few for a pass. Of 6 processes that grew the metal, it grew it in 3, but all of those are just old cases with one more dose. In 6 that grew an oxide or a nitride, it grew no metal, but nothing else either. For 7 precursors, its temperatures of decomposition were a mean 219 K from the published ones (42% of the absolute temperature; +162 K with its sign), or 120 K (23%; +40 K) if their carbon can become graphite, against 85 K for guessing their median. Many of the published ones are only upper bounds, and one is disputed. On the old cases, which are no test of the changes, it grew the metal in 19 of the 24 that did (RPBE in 4, and rev-vdW-DF2 in 2 if every adsorbate crowds every other), and wrongly in 3 of the 11 that didn't. It was off by 78 K (16%; +58 K) in 18 lowest reported temperatures of growth, against 47 K for guessing, and by 267 K (50%; +255 K) in 8 of decomposition, or 126 K (24%; +37 K) with graphite, against 86 K. Temperatures outside 50 to 650 °C count as those ends, and without graphite 9 of the 15 precursors didn't decompose below 650 °C. Most of the processes that grew the metal burn the ligands of Ru, Rh or Ir, and none confirms the model's growth from a chloride, or of a silicide or an aluminide.", "The model also missed our pass mark on published processes for Co, Cu, Ni, Pt, W and four nitrides, with no silicide or aluminide among them. They were listed beforehand, but the model was then changed after runs on closely related cycles, and a few weren't calculated. In rev-vdW-DF2 it grew the metal in 13 of 15 that did (7 if every adsorbate crowds every other, and 4 in RPBE), though two of those were only a Cu precursor's own decomposition. The count stayed at 13 until more of nitrogen's steps were added, which made it 14, but that came after these results had been seen, so the gain is no test. It grew the metal in just 2 of 12 more that had been set aside as poorer tests. It grew a conducting nitride in 2 of 10 that did, and only from 450 °C. Of 28 that gave an oxide, another nitride or nothing, it wrongly grew the conductor in 11 (4 with that crowding), and nothing in 14. With O₂ or O₃ as the only co-reactant, all 12 processes of Co, Cu, Ni and W really gave oxides, but it gave the metal in 7. It was off by a mean 122 K (23% of the absolute temperature; +89 K with its sign) in 11 lowest reported temperatures of growth, most of all on the nitrides, against 79 K for guessing their median. In 11 temperatures of decomposition, many only bounds and none on Cu or Ni, it was off by 264 K (51%; +264 K), or 135 K (26%; +84 K) with graphite, against 66 K. Those figures count as 650 °C the 2 that didn't grow below that, and the 7 that didn't decompose (1 with graphite).", "Against the tabulated enthalpies of 26 whole reactions of 12 precursors (halides, carbonyls and RuO₄), for each molecule of precursor, the mean absolute error was 1.57 eV (47% of the mean size) in rev-vdW-DF2, 1.59 (47%) in r²SCAN+rVV10, 1.94 (57%) in optB88-vdW and 1.76 (52%) in RPBE. Every one was too far uphill in every method, so the methods' spread doesn't show this error. VASP repeated three of them in all but RPBE, and was a further 0.05 to 0.36 eV uphill (2% to 13% of the error). In rev-vdW-DF2, 93 differences between them of over 0.3 eV (5.1 on average) were 15% off, and 95% had the right sign. So rev-vdW-DF2 missed our pass mark (0.5 eV and 15%). For 3 that burn two precursors' ligands, the mean absolute error was 5.53 eV (8.9% of the mean size) in rev-vdW-DF2, 4.46 (7.1%) in r²SCAN+rVV10, 5.67 (9.1%) in optB88-vdW and 4.88 (7.8%) in RPBE. So rev-vdW-DF2 missed our pass mark (the same).", "Against 15 barriers of small molecules on Ru, Rh, Ir and NiAl, derived from measurements (three are those of functionals that match molecular beams, one of them RPBE), the mean absolute error was 0.41 eV (46% of the mean size) in rev-vdW-DF2, 0.50 (55%) in r²SCAN+rVV10, 0.35 (39%) in optB88-vdW and 0.16 (18%) in RPBE. On average rev-vdW-DF2 put the 7 from the gas 0.56 eV (77%) too low, the 5 splittings on the surface 0.29 eV (31%) too low and the 3 recombinations 0.28 eV (22%) too high. In rev-vdW-DF2, 29 differences between them of over 0.2 eV (0.87 on average) were 58% off, and 86% had the right sign. So rev-vdW-DF2 missed our pass mark (0.2 eV and 25%, with differences under 50% off and 85% right in sign). RPBE met it. Trends between faces are barely tested. No measured case had a halogen, a precursor or a large ligand, or was on Mo or a silicide.", "Against 9 binding energies of H, O and small molecules on Ru, Rh and Ir, derived from measurements, the mean absolute error was 0.33 eV (29% of the mean size) in rev-vdW-DF2, 0.49 (43%) in r²SCAN+rVV10, 0.33 (29%) in optB88-vdW and 0.29 (25%) in RPBE. In rev-vdW-DF2, all of them were too strong. RPBE's error is mostly that of NH₃ and two alkanes, which it binds too weakly or not at all. In rev-vdW-DF2, 7 differences between them of over 0.2 eV (0.61 on average) were 25% off, and 100% had the right sign. So rev-vdW-DF2 missed our pass mark (0.2 eV and 25%, with differences under 50% off and 85% right in sign). Trends between faces are barely tested. No measured case had a halogen, a precursor or a large ligand, or was on Mo or a compound."], "this_network": {"fragments": 39, "steps": {"with a saddle": 58, "with no saddle on their lowest proposed path": 1, "with an estimated top": 3}, "layers": 11}, "how_steps_are_given": "Each functional's list is the reaction energy and the barrier (electronic, in eV), and log10 of the rate constant per second at 200, 300 and 400 °C. All are for the bare face, and count from reactants that lie apart, so crowding changes them. A rate is the constant times each reactant's coverage, and a landing's is for one site at its dose's pressure. The bonds and the prefactor are rev-vdW-DF2's, and the prefactor goes with the electronic barrier at 300 °C. The lists of fastest steps rank only scissions, chosen transfers and desorption, and not additions or most other reverse steps, which may be faster.", "cycle": {"simulation": "rev-vdW-DF2's at 550 °C", "outcome": "self-limited growth, with solid WC favoured", "its last cycle's balance for each W atom, to two figures, without traces but with side reactions, which an endless supply of gas can make huge": "W(CH3)6(g) + 16000 N2H4(g) → W(s) + 6 HCN(g) + 32000 H2(g) + 16000 N2(g)", "route": "One closed route along that cycle's net flows, for one unit of W. Others run beside it, so its net reaction needn't be the balance.", "net": {"reaction": "W(CH3)6(g) + 3 N2H4(g) → W(s) + 6 HCN(g) + 12 H2(g)", "electronic energy, and free energy at 200, 300 and 400 °C with each gas at 1 bar, in eV": {"rev-vdW-DF2": [6.34, -5.04, -6.85, -8.69], "r²SCAN+rVV10": [7.87, -3.51, -5.32, -7.16], "optB88-vdW": [5.93, -5.45, -7.26, -9.1], "RPBE": [5.36, -6.02, -7.83, -9.67]}, "agreement": "The functionals agree on the sign at 300 °C, where they differ by up to 2.51 eV, or 37% of its mean size.", "by_other_methods": {"about": "Enthalpy at 298 K, partly from measurement. The gases and the solid's free atoms are in each method, in Gaussians, with rev-vdW-DF2's vibrations. The atoms condense by their elements' measured enthalpies of sublimation (CRC Handbook, 2000), and a compound forms from its elements in rev-vdW-DF2. It has no spin–orbit coupling, whose lowering of a heavy atom would put deposition further downhill. No rate or simulation uses it. Against the tabulated enthalpies of 12 reductions of gaseous halides and oxides by H₂, the mean absolute error was 0.46 eV (20% of the mean size) in ωB97M-V, 0.55 (23%) in ωB97M(2) and 0.35 (15%) in CCSD(T). So ωB97M-V missed our pass mark (0.5 eV and 15%). On the 26 reactions by which the slabs' methods were checked, the mean absolute error was 0.72 eV (21% of the mean size) in ωB97M-V, 0.85 (25%) in ωB97M(2) and 0.32 (9.4%) in CCSD(T). On the 3 that burn ligands, the mean absolute error was 1.68 eV (2.7% of the mean size) in ωB97M-V, 1.68 (2.7%) in ωB97M(2) and 0.32 (2.1%) in CCSD(T) (on the 1 that gave a value). No scored case had Rh or Ir.", "enthalpy_at_25_°C_eV": {"CCSD(T)": 2.46, "ωB97M-V": 3.4, "ωB97M(2)": 3.23}}}, "doses": [{"dose": "W(CH3)6", "sum": "W(CH3)6(g) → W(s) + 9 H2(g) + 3 C2*", "steps": [{"step": "W(CH3)6(g) → W(CH3)6*", "rev-vdW-DF2": [-0.84, 0.0, 3.7, 3.6, 3.6], "r²SCAN+rVV10": [-1.05, 0.0, 3.7, 3.6, 3.6], "optB88-vdW": [-0.88, 0.0, 3.7, 3.6, 3.6], "RPBE": [0.32, 0.32, -3.2, -2.5, -2.0]}, {"step": "W(CH3)6* → W(CH3)5* + CH3*", "rev-vdW-DF2": [-4.26, 0.04, 11.7, 11.7, 11.8], "r²SCAN+rVV10": [-4.71, 0.02, 12.0, 12.0, 12.0], "optB88-vdW": [-3.77, 0.09, 11.2, 11.3, 11.4], "RPBE": [-3.08, 0.17, 10.4, 10.6, 10.8], "bonds_at_the_saddle": "W–C 2.31 Å", "log10_prefactor": 12.1}, {"step": "W(CH3)5* → W(CH3)4* + CH3*", "note": "Its lowest proposed path had no saddle. Any further barrier is the height of a pose on that path over the lowest one.", "rev-vdW-DF2": [-0.69, 0.07, 12.4, 12.5, 12.6], "r²SCAN+rVV10": [-0.83, 0.05, 12.6, 12.6, 12.7], "optB88-vdW": [-0.68, 0.04, 12.6, 12.7, 12.7], "RPBE": [-0.68, 0.0, 13.0, 13.0, 13.0], "log10_prefactor": 13.1}, {"step": "W(CH3)4* → W(CH3)3* + CH3*", "rev-vdW-DF2": [-0.65, 0.05, 12.5, 12.6, 12.7], "r²SCAN+rVV10": [-0.73, 0.03, 12.7, 12.8, 12.8], "optB88-vdW": [-0.64, 0.06, 12.5, 12.5, 12.6], "RPBE": [-0.88, 0.04, 12.6, 12.7, 12.7], "bonds_at_the_saddle": "W–C 2.95 Å", "log10_prefactor": 13.0}, {"step": "W(CH3)3* → W(CH3)2* + CH3*", "rev-vdW-DF2": [-0.95, 0.19, 10.7, 11.0, 11.3], "r²SCAN+rVV10": [-1.1, 0.2, 10.6, 10.9, 11.2], "optB88-vdW": [-0.83, 0.18, 10.8, 11.1, 11.4], "RPBE": [-0.74, 0.22, 10.4, 10.8, 11.1], "bonds_at_the_saddle": "W–C 2.71 Å", "log10_prefactor": 12.7}, {"step": "W(CH3)2* → W(CH2)(CH3)* + H*", "rev-vdW-DF2": [-0.2, 0.4, 10.0, 10.6, 11.0], "r²SCAN+rVV10": [-0.32, 0.43, 9.7, 10.3, 10.8], "optB88-vdW": [-0.07, 0.43, 9.7, 10.3, 10.8], "RPBE": [-0.02, 0.44, 9.6, 10.2, 10.7], "bonds_at_the_saddle": "C–H 1.62 Å", "log10_prefactor": 14.1}, {"step": "W(CH2)(CH3)* → W(CH3)* + CH2*", "rev-vdW-DF2": [0.05, 0.59, 8.0, 9.2, 10.0], "r²SCAN+rVV10": [0.03, 0.58, 8.1, 9.3, 10.1], "optB88-vdW": [-0.04, 0.51, 8.9, 9.9, 10.6], "RPBE": [-0.25, 0.35, 10.6, 11.3, 11.8], "bonds_at_the_saddle": "W–C 2.98 Å", "log10_prefactor": 14.4}, {"step": "W(CH3)* → W(CH2)* + H*", "rev-vdW-DF2": [-0.41, 0.39, 8.5, 9.0, 9.4], "r²SCAN+rVV10": [-0.53, 0.47, 7.7, 8.3, 8.8], "optB88-vdW": [-0.24, 0.49, 7.5, 8.1, 8.6], "RPBE": [0.02, 0.7, 5.2, 6.3, 7.1], "bonds_at_the_saddle": "C–H 1.56 Å", "log10_prefactor": 12.5}, {"step": "W(CH2)* → W* + CH2*", "rev-vdW-DF2": [-0.39, 0.22, 10.5, 10.8, 11.1], "r²SCAN+rVV10": [-0.41, 0.2, 10.6, 11.0, 11.2], "optB88-vdW": [-0.41, 0.21, 10.5, 10.9, 11.2], "RPBE": [-0.43, 0.22, 10.4, 10.8, 11.1], "bonds_at_the_saddle": "W–C 3.13 Å", "log10_prefactor": 12.8}, {"step": "CH3* → CH2* + H*", "times": "4", "rev-vdW-DF2": [-0.43, 0.58, 8.4, 9.3, 10.0], "r²SCAN+rVV10": [-0.52, 0.62, 8.0, 8.9, 9.6], "optB88-vdW": [-0.39, 0.6, 8.1, 9.1, 9.7], "RPBE": [-0.39, 0.62, 8.0, 9.0, 9.7], "bonds_at_the_saddle": "C–H 1.69 Å", "log10_prefactor": 14.4}, {"step": "CH2* → CH* + H*", "times": "6", "rev-vdW-DF2": [-0.88, 0.18, 11.9, 12.1, 12.2], "r²SCAN+rVV10": [-1.08, 0.09, 12.8, 12.9, 12.9], "optB88-vdW": [-0.86, 0.22, 11.4, 11.7, 11.9], "RPBE": [-0.92, 0.15, 12.2, 12.3, 12.5], "bonds_at_the_saddle": "C–H 1.46 Å", "log10_prefactor": 13.7}, {"step": "CH* → C* + H*", "times": "6", "rev-vdW-DF2": [0.11, 1.28, 0.6, 2.8, 4.4], "r²SCAN+rVV10": [0.01, 1.27, 0.7, 2.9, 4.4], "optB88-vdW": [0.17, 1.33, 0.1, 2.3, 4.0], "RPBE": [0.25, 1.32, 0.2, 2.5, 4.1], "bonds_at_the_saddle": "C–H 1.58 Å", "log10_prefactor": 14.1}, {"step": "2 C* → C2*", "times": "3", "rev-vdW-DF2": [-0.17, 1.71, -4.8, -1.7, 0.5], "r²SCAN+rVV10": [-0.07, 1.87, -6.5, -3.1, -0.7], "optB88-vdW": [-0.24, 1.65, -4.1, -1.1, 1.0], "RPBE": [-0.37, 1.5, -2.5, 0.2, 2.2], "bonds_at_the_saddle": "C–C 2.04 Å", "log10_prefactor": 13.4}, {"step": "2 H* → H2*", "times": "9", "rev-vdW-DF2": [1.03, 1.07, 2.5, 4.6, 6.0], "r²SCAN+rVV10": [1.21, 1.23, 0.6, 3.0, 4.8], "optB88-vdW": [1.0, 1.05, 2.8, 4.7, 6.1], "RPBE": [1.01, 1.06, 2.7, 4.7, 6.1], "bonds_at_the_saddle": "H–H 1.05 Å", "log10_prefactor": 14.0}, {"step": "H2* → H2(g)", "times": "9", "rev-vdW-DF2": [0.43, 0.43, 10.3, 11.0, 11.5], "r²SCAN+rVV10": [0.58, 0.58, 8.8, 9.7, 10.4], "optB88-vdW": [0.37, 0.37, 11.0, 11.5, 11.9], "RPBE": [0.25, 0.25, 12.2, 12.6, 12.8], "log10_prefactor": 14.8}, {"step": "W* → W(s)", "reaction_energy_eV": {"rev-vdW-DF2": -1.3, "r²SCAN+rVV10": -1.36, "optB88-vdW": -1.22, "RPBE": -1.2}}]}, {"dose": "N2H4", "sum": "3 N2H4(g) + 3 C2* → 6 HCN(g) + 3 H2(g)", "steps": [{"step": "N2H4(g) → N2H4*", "times": "3", "rev-vdW-DF2": [-1.85, 0.0, 5.2, 5.1, 5.1], "r²SCAN+rVV10": [-2.04, 0.0, 5.2, 5.1, 5.1], "optB88-vdW": [-1.8, 0.0, 5.2, 5.1, 5.1], "RPBE": [-1.03, 0.0, 5.2, 5.1, 5.1]}, {"step": "N2H4* → NH2NH* + H*", "times": "3", "rev-vdW-DF2": [-1.33, 0.58, 8.9, 9.6, 10.2], "r²SCAN+rVV10": [-1.48, 0.61, 8.6, 9.4, 10.0], "optB88-vdW": [-1.3, 0.62, 8.4, 9.3, 9.9], "RPBE": [-1.22, 0.62, 8.4, 9.3, 9.9], "bonds_at_the_saddle": "N–H 1.39 Å", "log10_prefactor": 14.8}, {"step": "NH2NH* → NH2N* + H*", "times": "3", "rev-vdW-DF2": [-0.66, 1.07, 3.9, 5.6, 6.8], "r²SCAN+rVV10": [-0.81, 1.08, 3.8, 5.5, 6.7], "optB88-vdW": [-0.61, 1.13, 3.3, 5.1, 6.4], "RPBE": [-0.63, 1.12, 3.3, 5.1, 6.4], "bonds_at_the_saddle": "N–H 1.40 Å", "log10_prefactor": 15.0}, {"step": "NH2N* → NH2* + N*", "times": "3", "rev-vdW-DF2": [-1.97, 0.45, 9.2, 9.9, 10.5], "r²SCAN+rVV10": [-2.12, 0.47, 8.9, 9.7, 10.2], "optB88-vdW": [-2.02, 0.41, 9.5, 10.2, 10.7], "RPBE": [-1.95, 0.4, 9.6, 10.3, 10.8], "bonds_at_the_saddle": "N–N 1.79 Å", "log10_prefactor": 13.8}, {"step": "C2* → 2 C*", "times": "3", "rev-vdW-DF2": [0.17, 1.89, -6.3, -2.8, -0.4], "r²SCAN+rVV10": [0.07, 1.94, -6.9, -3.3, -0.8], "optB88-vdW": [0.24, 1.89, -6.3, -2.8, -0.4], "RPBE": [0.37, 1.86, -6.0, -2.6, -0.2], "bonds_at_the_saddle": "C–C 2.04 Å", "log10_prefactor": 13.8}, {"step": "NH2* → NH* + H*", "times": "3", "rev-vdW-DF2": [-0.98, 0.58, 9.0, 9.8, 10.3], "r²SCAN+rVV10": [-1.17, 0.51, 9.7, 10.3, 10.8], "optB88-vdW": [-0.92, 0.66, 8.1, 9.0, 9.7], "RPBE": [-0.89, 0.66, 8.2, 9.1, 9.7], "bonds_at_the_saddle": "N–H 1.23 Å", "log10_prefactor": 14.8}, {"step": "NH* → H* + N*", "times": "3", "rev-vdW-DF2": [-0.22, 1.24, 1.7, 3.7, 5.2], "r²SCAN+rVV10": [-0.34, 1.28, 1.3, 3.4, 4.9], "optB88-vdW": [-0.2, 1.29, 1.2, 3.3, 4.8], "RPBE": [-0.24, 1.24, 1.7, 3.7, 5.2], "bonds_at_the_saddle": "N–H 1.36 Å", "log10_prefactor": 14.7}, {"step": "C* + N* → CN*", "times": "6", "rev-vdW-DF2": [0.63, 2.13, -9.4, -5.5, -2.7], "r²SCAN+rVV10": [0.75, 2.32, -11.5, -7.2, -4.2], "optB88-vdW": [0.63, 2.11, -9.2, -5.3, -2.6], "RPBE": [0.54, 2.02, -8.2, -4.5, -1.9], "bonds_at_the_saddle": "C–N 1.85 Å", "log10_prefactor": 13.3}, {"step": "CN* + H* → HCN*", "times": "6", "rev-vdW-DF2": [0.06, 1.25, 0.4, 2.7, 4.3], "r²SCAN+rVV10": [0.16, 1.4, -1.2, 1.3, 3.2], "optB88-vdW": [0.03, 1.25, 0.4, 2.7, 4.3], "RPBE": [0.04, 1.28, 0.0, 2.4, 4.1], "bonds_at_the_saddle": "C–H 1.61 Å", "log10_prefactor": 13.6}, {"step": "HCN* → HCN(g)", "times": "6", "rev-vdW-DF2": [3.62, 3.62, -20.9, -14.3, -9.6], "r²SCAN+rVV10": [4.06, 4.06, -25.6, -18.1, -12.9], "optB88-vdW": [3.44, 3.44, -19.0, -12.7, -8.3], "RPBE": [2.87, 2.87, -12.9, -7.7, -4.0], "log10_prefactor": 17.5}, {"step": "2 H* → H2*", "times": "3", "values": "as above"}, {"step": "H2* → H2(g)", "times": "3", "values": "as above"}]}]}, "competing_reactions": {"fastest_steps_of_each_reactant_and_ligand": {"W(CH3)6*": [{"step": "W(CH3)6* → W(CH3)5* + CH3*", "values": "as above"}, {"step": "W(CH3)6* → W(CH2)(CH3)5* + H*", "rev-vdW-DF2": [-3.23, 0.41, 9.3, 9.9, 10.2], "r²SCAN+rVV10": [-3.65, 0.43, 9.1, 9.7, 10.1], "optB88-vdW": [-2.73, 0.47, 8.7, 9.3, 9.8], "RPBE": [-1.92, 0.58, 7.5, 8.3, 9.0], "bonds_at_the_saddle": "C–H 1.49 Å", "log10_prefactor": 13.5}, {"step": "W(CH3)6* + H* → W(CH3)5* + CH4*", "note": "Its top isn't a converged saddle, but is held where a learned potential's was. In DFT further bonds parted beyond its top.", "rev-vdW-DF2": [-3.4, 0.3, 9.3, 9.8, 10.2], "r²SCAN+rVV10": [-3.56, 0.31, 9.2, 9.7, 10.1], "optB88-vdW": [-3.08, 0.32, 9.1, 9.7, 10.1], "RPBE": [-2.66, 0.39, 8.3, 9.0, 9.5], "log10_prefactor": 12.5}, {"step": "W(CH3)6* → W(CH3)6(g)", "rev-vdW-DF2": [0.84, 0.84, 7.5, 9.0, 10.0], "r²SCAN+rVV10": [1.05, 1.05, 5.2, 7.1, 8.4], "optB88-vdW": [0.88, 0.88, 7.1, 8.7, 9.7], "RPBE": [-0.32, 0.0, 13.0, 13.1, 13.1], "log10_prefactor": 16.4}], "N2H4*": [{"step": "N2H4* → 2 NH2*", "rev-vdW-DF2": [-2.76, 0.25, 11.4, 11.7, 12.0], "r²SCAN+rVV10": [-2.91, 0.36, 10.2, 10.8, 11.2], "optB88-vdW": [-2.8, 0.21, 11.8, 12.1, 12.3], "RPBE": [-2.68, 0.26, 11.3, 11.7, 12.0], "bonds_at_the_saddle": "N–N 1.78 Å", "log10_prefactor": 13.9}, {"step": "N2H4* → NH2NH* + H*", "values": "as above"}, {"step": "N2H4* → N2H4(g)", "rev-vdW-DF2": [1.85, 1.85, -1.6, 1.6, 3.9], "r²SCAN+rVV10": [2.04, 2.04, -3.6, 0.0, 2.5], "optB88-vdW": [1.8, 1.8, -1.1, 2.0, 4.2], "RPBE": [1.03, 1.03, 7.1, 8.8, 10.0], "log10_prefactor": 17.9}], "CH3*": [{"step": "CH3* → CH2* + H*", "values": "as above"}, {"step": "CH3* → CH3(g)", "rev-vdW-DF2": [2.71, 2.71, -11.5, -6.5, -3.1], "r²SCAN+rVV10": [2.76, 2.76, -11.9, -6.9, -3.4], "optB88-vdW": [2.58, 2.58, -10.0, -5.3, -2.1], "RPBE": [2.09, 2.09, -4.8, -1.1, 1.5], "log10_prefactor": 17.3}]}, "the_precursor_alone": {"about": "One dose and purge of the precursor on the clean face at 400 °C, in rev-vdW-DF2's simulation.", "gases_given_off_less_taken_up_per_nm2": {"H2(g)": 21, "W(CH3)6(g)": -2.3, "CH4(g)": 0.006}, "left_on_each_nm2": {"C2*": 7.0}, "one_of_its_routes": "W(CH3)6(g) → W(s) + 9 H2(g) + 3 C2*", "steps": [{"step": "W(CH3)6(g) → W(CH3)6*", "values": "as above"}, {"step": "W(CH3)6* → W(CH3)5* + CH3*", "values": "as above"}, {"step": "W(CH3)5* → W(CH3)4* + CH3*", "values": "as above"}, {"step": "W(CH3)4* → W(CH3)3* + CH3*", "values": "as above"}, {"step": "W(CH3)3* → W(CH3)2* + CH3*", "values": "as above"}, {"step": "W(CH3)2* → W(CH2)(CH3)* + H*", "values": "as above"}, {"step": "W(CH2)(CH3)* → W(CH3)* + CH2*", "values": "as above"}, {"step": "W(CH3)* → W(CH2)* + H*", "values": "as above"}, {"step": "W(CH2)* → W* + CH2*", "values": "as above"}, {"step": "CH3* → CH2* + H*", "times": "4", "values": "as above"}, {"step": "CH2* → CH* + H*", "times": "6", "values": "as above"}, {"step": "CH* → C* + H*", "times": "6", "values": "as above"}, {"step": "2 C* → C2*", "times": "3", "values": "as above"}, {"step": "2 H* → H2*", "times": "9", "values": "as above"}, {"step": "H2* → H2(g)", "times": "9", "values": "as above"}, {"step": "W* → W(s)", "values": "as above"}]}, "by_thermodynamics": {"about": "Each reactant's most favourable overall reaction by itself or with the film, whatever its rate, among the calculated solids and this network's gases, by rev-vdW-DF2's free energy at 300 °C.", "W(CH3)6": {"reaction": "5 W(s) + W(CH3)6(g) → 6 WC(s) + 9 H2(g)", "electronic energy, and free energy at 200, 300 and 400 °C with each gas at 1 bar, in eV": {"rev-vdW-DF2": [-3.92, -9.65, -10.49, -11.33], "r²SCAN+rVV10": [-2.99, -8.71, -9.55, -10.39], "optB88-vdW": [-3.48, -9.2, -10.04, -10.88], "RPBE": [-1.57, -7.3, -8.13, -8.98]}, "agreement": "The functionals agree on the sign at 300 °C, where they differ by up to 2.36 eV, or 25% of its mean size."}, "N2H4": {"reaction": "4 W(s) + N2H4(g) → 2 W2N(s) + 2 H2(g)", "electronic energy, and free energy at 200, 300 and 400 °C with each gas at 1 bar, in eV": {"rev-vdW-DF2": [-1.82, -2.67, -2.75, -2.83], "r²SCAN+rVV10": [-1.61, -2.46, -2.54, -2.63], "optB88-vdW": [-1.96, -2.81, -2.89, -2.97], "RPBE": [-0.59, -1.44, -1.52, -1.6]}, "agreement": "The functionals agree on the sign at 300 °C, where they differ by up to 1.37 eV, or 56% of its mean size."}}, "decomposition_in_the_gas": {"method": "Single points in Gaussian bases in our DFT code, on PBE0-D3(BJ) structures, for the single steps that a search with the learned potential OrbMol-v2 found likeliest. Saddles have transition-state theory's rates, and bonds that break without one a ceiling, from rejoining at every collision. The rates are for 10 Pa of the vapour in 100 Pa of N2, and are forward ones alone, so less is lost where the products rejoin. Surfaces, chains and routes of several steps aren't counted, and can be far faster. Against 5 measured rates of silanes' and aluminium alkyls' eliminations at high pressure, the rates were off by a mean factor of 18.1 in ωB97M-V, 19.8 in PBE0-D3(BJ) and 86.0 in r²SCAN-D4. As free-energy barriers, in ωB97M-V, 8 differences between them of over 0.2 eV (0.68 on average) were 29% off, and 100% had the right sign. So ωB97M-V missed our pass mark (tenfold, with differences under 50% off and 85% right in sign). No transition metal's rate was checked, nor the slowing at low pressure. These rates aren't in the simulation.", "W(CH3)6": {"fastest_at_400_°C": "W(CH3)6 → W(CH3)5 + CH3", "log10 of a ceiling on the calculated channels' forward rate per second at 200, 300 and 400 °C": {"ωB97M-V": [3.1, 5.5, 6.3], "PBE0-D3(BJ)": [3.7, 5.7, 6.4], "r²SCAN-D4": [4.3, 5.9, 6.5], "ωB97M(2)": [1.8, 4.8, 6.1], "CCSD(T)": [2.6, 5.3, 6.2]}}, "N2H4": {"fastest_at_400_°C": "N2H4 → 2 NH2", "doubts": ["The total lacks N2H4 → NHNH + H2, which has no rate but may be faster."], "log10 of a ceiling on the calculated channels' forward rate per second at 200, 300 and 400 °C": {"ωB97M-V": [-16.7, -11.6, -8.0], "PBE0-D3(BJ)": [-16.1, -11.1, -7.6], "r²SCAN-D4": [-13.5, -9.0, -5.9], "ωB97M(2)": [-16.8, -11.7, -8.1], "CCSD(T)": [-15.6, -10.7, -7.3]}}}}, "simulated_growth": {"about": "Simulated every 25 °C. Growth is the metal's atoms a nm² in the last cycle, and counts from 0.15. It's unlimited, as in chemical vapour deposition, if it's over 30 or if a dose of the precursor by itself still deposits over a quarter as much after 200 to 1,900 s of it, on the shared steps, which lack any traps or routes that this cycle's add. That deposit may then still be changing, by tenfold or more. What one reactant deposits otherwise is named at about that share, and etching is a net loss of the metal. Such rates assume an endless supply of gas. Self-limited growth needn't be saturated, since the cycle may clear the residues that stop a reactant by itself. A window is where growth is self-limited, the metal's share of the deposit is within 9 at.% of the film's, the precursor doesn't go on depositing with its residues, and no foreign solid is named. One is named only if it's favoured at the end of every dose (in unlimited growth, of the precursor's), among the elements and the incomplete set of compounds, nearly all binary, that were calculated. The face also has to hold over one atom a nm² of each of its foreign elements, even if only in whole ligands, so a solid may be favoured within a window too. Of several, the one that gains most for each of its atoms is named, though another may be more stable. All four functionals put every checked deposition from a halide, a carbonyl or RuO4 too far uphill, by about half of its enthalpy's mean size, so a lack of growth, or etching, may be false even where they agree.", "doubt": "The precursor's carbon has no sink in the model's main runs, so any that stays shuts the face, and limits the growth by assumption. A lack of deposition by the precursor alone, or a window's upper end, is therefore no sign that it's stable. In the other limit, if its carbon can also become graphite with no barrier, which may be too easy, the precursor alone first goes on depositing at 100 °C in rev-vdW-DF2. Only bare C atoms and chains become graphite, so any other fragments can jam the face, and delay that by over 100 K. Near or below the simulated amounts of NH* and N*, DFT's layers rebuild the face or react, so their saturation is unsure, and a real face may go on reacting.", "rev-vdW-DF2": {"outcomes": {"50 to 250 °C": "no growth of W, with solid C favoured", "275 to 525 °C": "no growth of W, with solid WC favoured", "550 to 650 °C": "self-limited growth, with solid WC favoured"}, "°C": [100, 150, 200, 250, 300, 350, 400], "W in a cycle": [0, 0, 0, 0, 0, 0, 0.017], "W from the precursor alone, with no sink for its carbon": [0, 0, 0, 0, 0, 0, 0], "W from the precursor alone, if its residues can form solids, and its carbon graphite, with no barrier": [0.99, 6.3, 6.4, 5.9, 5.5, 5.4, 5.5], "C left in broken ligands by its first dose": [14, 14, 13, 13, 14, 14, 14], "at_400_°C_where_the_cycles_give_no_growth": {"left_on_each_nm2": {"N*": 8.3, "C2*": 6.9, "C*": 0.13}, "most_limiting_step": "HCN* → HCN(g), in the dose and purge of N2H4. Its barrier on the bare face is 3.62 eV. Made ten times faster both ways, it raises the growth a few cycles later from 0.017 to 0.033, the most of 34 tried that pile up no residue. Over the last 20 of 200 more cycles the mean growth is 0.033 with that haste, and 0.017 without."}}, "r²SCAN+rVV10": {"outcomes": {"50 to 300 °C": "no growth of W, with solid C favoured", "325 to 625 °C": "no growth of W, with solid WC favoured", "650 °C": "self-limited growth, with solid WC favoured"}, "°C": [100, 150, 200, 250, 300, 350, 400], "W in a cycle": [0, 0, 0, 0, 0, 0, 0], "W from the precursor alone, with no sink for its carbon": [0, 0, 0, 0, 0, 0, 0], "W from the precursor alone, if its residues can form solids, and its carbon graphite, with no barrier": [0.026, 2.0, 8.6, 8.2, 7.7, 7.4, 7.4], "C left in broken ligands by its first dose": [14, 14, 14, 14, 14, 14, 14], "at_400_°C_where_the_cycles_give_no_growth": {"left_on_each_nm2": {"N*": 9.9, "C2*": 6.9, "CN*": 0.12}, "most_limiting_step": "HCN* → HCN(g), in the dose and purge of N2H4. Its barrier on the bare face is 4.06 eV. Made ten times faster both ways, it raises the growth a few cycles later from 0.0012 to 0.0019, the most of 29 tried that pile up no residue. Over the last 20 of 200 more cycles the mean growth is 0.0026 with that haste, and 0.0012 without."}}, "optB88-vdW": {"outcomes": {"50 to 300 °C": "no growth of W, with solid C favoured", "325 °C": "no growth of W, with solid WC favoured", "350 to 375 °C": "no growth of W, with solid C favoured", "400 to 500 °C": "no growth of W, with solid WC favoured", "525 to 650 °C": "self-limited growth, with solid WC favoured"}, "°C": [100, 150, 200, 250, 300, 350, 400], "W in a cycle": [0, 0, 0, 0, 0, 0, 0.032], "W from the precursor alone, with no sink for its carbon": [0, 0, 0, 0, 0, 0, 0], "W from the precursor alone, if its residues can form solids, and its carbon graphite, with no barrier": [0.73, 4.9, 5.8, 5.2, 4.7, 4.4, 4.3], "C left in broken ligands by its first dose": [13, 14, 13, 13, 14, 14, 14], "at_400_°C_where_the_cycles_give_no_growth": {"left_on_each_nm2": {"N*": 8.3, "C2*": 6.8, "C*": 0.19}, "most_limiting_step": "N2H4* → NH2NH* + H*, in the dose and purge of N2H4. Its barrier on the bare face is 0.62 eV. Made ten times faster both ways, it raises the growth a few cycles later from 0.032 to 0.076, the most of 34 tried that pile up no residue. Over the last 20 of 200 more cycles the mean growth is 0.076 with that haste, and 0.032 without."}}, "RPBE": {"outcomes": {"50 to 650 °C": "no growth of W"}, "°C": [100, 150, 200, 250, 300, 350, 400], "W in a cycle": [0, 0, 0, 0, 0, 0, 0], "W from the precursor alone, with no sink for its carbon": [0, 0, 0, 0, 0, 0, 0], "W from the precursor alone, if its residues can form solids, and its carbon graphite, with no barrier": [0, 0, 0, 0, 0, 0, 0], "C left in broken ligands by its first dose": [0, 0, 0, 0, 0, 0, 0.0089], "at_400_°C_where_the_cycles_give_no_growth": {"left_on_each_nm2": {"N*": 7.6, "CN*": 0.55, "C*": 0.073, "C2*": 0.064}, "most_limiting_step": "The face is still slowly filling with C, of which the doses remove less than they bring."}}, "rev-vdW-DF2, if every adsorbate crowds every other": {"50 to 400 °C": "no growth of W, with solid C favoured", "425 to 500 °C": "no growth of W, with solid WC favoured", "525 to 575 °C": "self-limited growth, with solid WC favoured", "600 to 650 °C": "self-limited growth"}}, "one_simulated_cycle": {"about": "Cycle 3 of rev-vdW-DF2's simulation at 550 °C, on each nm². Only the largest amounts are given.", "doses": [{"dose": "W(CH3)6", "gases_given_off_less_taken_up": {"H2(g)": 1.4, "W(CH3)6(g)": -0.15}, "left_after_its_purge": {"N*": 7.1, "C2*": 7.0, "C*": 0.084}}, {"dose": "N2H4", "gases_given_off_less_taken_up": {"H2(g)": 5000, "N2H4(g)": -2500, "N2(g)": 2500, "HCN(g)": 0.93}, "left_after_its_purge": {"N*": 7.1, "C2*": 6.4, "C*": 0.3}}]}, "simulated_window_up_to_400_°C": {"rev-vdW-DF2": "none", "r²SCAN+rVV10": "none", "optB88-vdW": "none", "RPBE": "none", "agreement": "No functional has one.", "rev-vdW-DF2, if every adsorbate crowds every other": "none"}}